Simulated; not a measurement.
{"formula": "CsAg2InBr6", "space_group": "R3", "property": "effective masses", "method": {"name": "r²SCAN+rVV10 without spin–orbit coupling or phonons, as the bare bands' conductivity masses, averaged over each edge's carriers at 300 K", "program": "The DFT code and BoltzTraP2 26.3.1", "known_error": "In our tests against HSE06 with spin–orbit coupling, r²SCAN's mean masses were 8% off for the electrons of 12 semiconductors and 13% off for the holes of nine, which were mostly too light."}, "notes": ["A carrier's mass is the harmonic mean over directions.", "The distance to the next band is the least at one k-point, among the states within 0.1 eV of the edge.", "Spin–orbit coupling on its heavy atoms can change the masses markedly.", "Coordinates of k are in the reciprocal axes of the conventional cell.", "The remaining notes are on the crystal's structure and ground state.", "r²SCAN+rVV10 puts Cu's and Ag's filled d levels too high, so such a compound's gap is typically 1 to 2 eV too narrow, and can close."], "structure": {"cell": {"a": 7.261, "c": 20.26}, "sites": [["Cs", "3a", 0, 0, 0], ["Ag", "3a", 0, 0, 0.1985], ["Ag", "3a", 0, 0, 0.7291], ["In", "3a", 0, 0, 0.5435], ["Br", "9b", 0.01, 0.3605, 0.1369], ["Br", "9b", 0.1276, 0.7892, 0.2944]], "relaxed_in": "r²SCAN+rVV10", "starting_structure": "a calculated one from the Alexandria database"}, "values": {"electron_mass_mₑ": 0.35, "electron_masses_by_direction_mₑ": {"in the ab plane": 0.32, "along c": 0.46}, "electron_density_of_states_mass_mₑ": 0.34, "effective_density_of_conduction_states_at_300_K_per_cm3": 5e+18, "conduction_bottom_at": "Γ", "distance_to_the_next_conduction_band_eV": 1.6, "hole_mass_mₑ": 1.6, "hole_masses_by_direction_mₑ": {"in the ab plane": 2.5, "along c": 0.97}, "hole_density_of_states_mass_mₑ": 5.3, "effective_density_of_valence_states_at_300_K_per_cm3": 3.1e+20, "valence_top_at": "near k = (0, 0.02, 0.53)", "distance_to_the_next_valence_band_eV": 0.0}, "ground_state": {"method": "r²SCAN+rVV10", "program": "dft", "energy_above_hull_meV_per_atom": 71, "magnetic_order": "none"}, "run_times": {"this_property": ["r²SCAN+rVV10 single point with band energies, 2 runs (10 atoms, 50 k-points): 9 s (bands at 1 k-point) and 18 s (bands at 36 k-points) on 4 vCPUs (Intel Xeon).", "r²SCAN+rVV10 single point with band energies, 5 runs (10 atoms, 50 k-points): from 13 s (bands at 320 k-points) to 37 s (bands at 270 k-points) on 16 vCPUs, summing to 2.0 min.", "BoltzTraP2, band interpolation and Boltzmann transport (10 atoms, 3 bands, 571 irreducible k-points): 15 s on 4 vCPUs (Intel Xeon).", "Together these used 35 vCPU-minutes."]}}